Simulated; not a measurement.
{"formula": "VIr2Al8", "space_group": "Immm", "property": "surface energy and work function", "of": {"face": "(1 0 0)", "termination": "VIr2Al8, with VIr2Al8 at 1.98 Å beneath it as cut"}, "method": {"name": "r²SCAN on a slab", "program": "dft", "known_error": "In our r²SCAN tests, work functions were 0.2 eV too low on average and up to 0.7 (37 faces of 16 crystals), and five elements' mean surface energies within 21% of measurement; compounds' are untested."}, "notes": ["The surface stress is rough: in our test on one face of a metal, it went from 0.8 to 1.9 N/m with the mesh and the thickness.", "The slab is bare and stoichiometric. A learned potential (PET-OMat) chose its cut and starting positions, from which r²SCAN relaxed it. A reconstruction may have been missed, and no other thickness was tried.", "The values leave out spin–orbit coupling."], "values": {"surface_energy_J_per_m2": 1.87, "work_function_eV": 4.63, "tensile_surface_stress_averaged_over_directions_N_per_m": 2.3, "outer_atoms_move_out_from_slab_middle_A": {"Al": 0.02, "V": -0.21, "Ir": -0.1}}, "structure": {"cell": {"a": 3.962, "b": 7.46, "c": 11.116}, "sites": [["V", "2a", 0, 0, 0], ["Ir", "4i", 0, 0, 0.3001], ["Al", "4h", 0, 0.1901, 0.5], ["Al", "4j", 0.5, 0, 0.1522], ["Al", "8l", 0, 0.2762, 0.1585]], "relaxed_in": "r²SCAN", "starting_structure": "a calculated one from the Alexandria database", "slab": {"atoms": 66, "thickness_A": 11.9, "surface_cell": {"a": 7.46, "b": 11.12, "gamma": 90.0}}}, "ground_state": {"method": "r²SCAN", "program": "dft", "energy_above_hull_meV_per_atom": 10, "magnetic_order": "none"}, "notes_on_the_results": {"notes": ["The cut breaks 24.1 Al–Al (2.66 to 2.87 Å), 14.5 Ir–Al (2.57 to 2.63 Å) and 9.6 V–Al (2.61 to 3.04 Å) bonds per nm², for the two new faces together."]}, "run_times": {"this_property": ["The learned potential PET-OMat, first guess at the structure, which DFT may not use (11 atoms): 10 s on 4 vCPUs (Intel Xeon).", "The learned potential PET-OMat, screening and relaxations of candidate slabs, 3 runs (at most 112 atoms): from 26 s (1 face) to 4.3 min (13 faces) on 16 vCPUs (AMD EPYC), summing to 5.9 min.", "r²SCAN relaxation in a fixed cell, 4 runs (cell with vacuum): from 28 s (22 atoms, 60 k-points, 5 steps) to 72 s (44 atoms, 30 k-points, 6 steps) on 16 vCPUs, summing to 3.5 min.", "r²SCAN single point, 8 runs: from 14 s (11 atoms, 1,200 k-points) to 96 s (55 atoms, 40 k-points, cell with vacuum) on 16 vCPUs, summing to 6.4 min.", "Together these used 4.2 vCPU-hours.", "These runs were for 4 cuts of its faces together."]}}